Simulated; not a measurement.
{"material": "MoTeSe on MoTe₂", "family": "stacked monolayers of transition-metal dichalcogenides", "design": {"first": "MoTe2", "second": "MoTeSe"}, "what": "The band offsets of one monolayer on another. The barrier for an electron is the second sheet's conduction edge less the first's, and for a hole the first's valence edge less the second's. Where a sheet's two faces are of different elements, the one named last faces the other sheet. A polar sheet's free structure may be given either way up. No sheet's stability was tested. Structures are Cartesian, in Å.", "method": "Each free sheet is relaxed in r²SCAN+rVV10 within its structure type, after a rough relaxation in PBEsol. Its band edges against the vacuum are HSE06's, with r²SCAN's shift by spin–orbit coupling. A slightly strained common cell, relaxed in r²SCAN+rVV10, adds the dipole that joining makes. It stands for a twisted or incommensurate stack, on which the spacing and binding depend. The sheets' mixing of states and screening of each other are left out, as are excitons, and an alloy is one ordered cell. All is in VASP, without spin polarisation.", "check_against_measurements": {"summary": "Five measured barriers for electrons, all between dichalcogenides of Mo, W or Pt, were missed by 0.07 eV on average, and the difference between two that share a sheet by 0.13 eV, against 0.29 for predicting no change. Three are differences of excitons' energies that neglect their binding, so are probably too small (Baranowski 2017, Catanzaro 2023, Zhao 2024), one is converted from a valence offset (Li 2021, with Goryca 2019's gaps), and the only one from tunnelling spectra was missed by 0.26 eV (Zhang 2025). No polar sheet, no sheet of Zr, Hf or Pd, and no gap or binding energy was checked.", "properties": {"barrier for electrons": {"bar": "missed, with only five measured junctions and four independent changes, where it asks for six of each (their error in a change was 0.13 eV, against 0.29 for predicting none)", "least_change_taken_as_resolved": "0.3 eV"}}, "failed": {"barrier for holes": "an error in a change of 1.12 eV, against a bar of 0.35 and 1.07 for predicting no change, mostly through three doubtful measurements among nine"}}, "first": {"name": "MoTe2", "formula": "MoTe2", "structure_type": "trigonal prisms, like MoS₂", "edges_against_the_facing_vacuum_eV": {"r2SCAN": {"valence": -5.036, "conduction": -3.867}, "HSE06": {"valence": -5.216, "conduction": -3.713}, "HSE06_with_spin_orbit_shift": {"valence": -5.084, "conduction": -3.716}}, "edges_in_this_cell's_zone": ["K", "K"], "gap_eV": 1.367, "least_direct_gap_eV": 1.367, "vacuum_rise_from_far_to_facing_side_eV": 0.0, "before_relaxing": {"symbols": ["Te", "Mo", "Te"], "cell": [[3.5894, 0.0, 0.0], [-1.7947, 3.108512, 0.0], [0.0, 0.0, 17.58497]], "positions": [[0.0, 2.072341, 7.0], [0.0, 0.0, 8.792485], [0.0, 2.072341, 10.58497]]}, "relaxed": {"symbols": ["Te", "Mo", "Te"], "cell": [[3.542262, 0.0, 0.0], [-1.771131, 3.067689, 0.0], [0.0, 0.0, 17.591053]], "positions": [[-0.0, 2.045126, 7.0], [-0.0, 0.0, 8.795526], [-0.0, 2.045126, 10.591053]]}}, "second": {"name": "MoTeSe", "formula": "MoTeSe", "structure_type": "trigonal prisms, like MoS₂", "edges_against_the_facing_vacuum_eV": {"r2SCAN": {"valence": -5.721, "conduction": -4.343}, "HSE06": {"valence": -5.924, "conduction": -4.208}, "HSE06_with_spin_orbit_shift": {"valence": -5.808, "conduction": -4.215}}, "edges_in_this_cell's_zone": ["K", "K"], "gap_eV": 1.592, "least_direct_gap_eV": 1.592, "vacuum_rise_from_far_to_facing_side_eV": 0.82, "before_relaxing": {"symbols": ["Se", "Mo", "Te"], "cell": [[3.3536, 0.0, 0.0], [-1.6768, 2.904303, 0.0], [0.0, 0.0, 17.613473]], "positions": [[-0.0, 1.936202, 7.0], [0.0, 0.0, 8.674731], [-0.0, 1.936202, 10.613473]]}, "relaxed": {"symbols": ["Se", "Mo", "Te"], "cell": [[3.423682, 0.0, 0.0], [-1.711841, 2.964995, 0.0], [0.0, 0.0, 17.458476]], "positions": [[-0.0, 1.976664, 7.0], [-0.0, 0.0, 8.606471], [-0.0, 1.976664, 10.458476]]}}, "alignment": "type II, with electrons in MoTeSe and holes in MoTe₂, 0.98 eV apart", "barriers_from_first_into_second_eV": {"electron": -0.392, "hole": 0.617}, "stack": {"principal_strains": [[0.003, 0.003], [-0.003, -0.003]], "spacing_A": 3.679, "rigid_binding_meV_per_A2": 17.42, "rise_of_second_sheet_by_the_dipole_eV": 0.107, "before_relaxing": {"symbols": ["Te", "Mo", "Te", "Te", "Mo", "Te", "Te", "Mo", "Te", "Te", "Mo", "Te", "Te", "Mo", "Te", "Te", "Mo", "Te", "Te", "Mo", "Te", "Te", "Mo", "Te", "Te", "Mo", "Te", "Te", "Mo", "Te", "Te", "Mo", "Te", "Te", "Mo", "Te", "Se", "Mo", "Te", "Se", "Mo", "Te", "Se", "Mo", "Te", "Se", "Mo", "Te", "Se", "Mo", "Te", "Se", "Mo", "Te", "Se", "Mo", "Te", "Se", "Mo", "Te", "Se", "Mo", "Te", "Se", "Mo", "Te", "Se", "Mo", "Te", "Se", "Mo", "Te", "Se", "Mo", "Te"], "cell": [[12.307563, 0.0, 0.0], [-6.153782, 10.658661, 0.0], [0.0, 0.0, 24.478529]], "positions": [[-1.025631, 8.882218, 7.0], [-3.076891, 8.882218, 8.795526], [-1.025631, 8.882218, 10.591053], [-1.025631, 5.329331, 7.0], [-3.076891, 5.329331, 8.795526], [-1.025631, 5.329331, 10.591053], [2.05126, 7.105774, 7.0], [-0.0, 7.105774, 8.795526], [2.05126, 7.105774, 10.591053], [5.128151, 8.882218, 7.0], [3.07689, 8.882218, 8.795526], [5.128151, 8.882218, 10.591053], [2.05126, 3.552887, 7.0], [-0.0, 3.552887, 8.795526], [2.05126, 3.552887, 10.591053], [5.128151, 5.329331, 7.0], [3.076891, 5.329331, 8.795526], [5.128151, 5.329331, 10.591053], [-4.102521, 7.105774, 7.0], [6.153781, 7.105774, 8.795526], [-4.102521, 7.105774, 10.591053], [2.051261, 0.0, 7.0], [0.0, 0.0, 8.795526], [2.051261, 0.0, 10.591053], [5.128151, 1.776444, 7.0], [3.076891, 1.776444, 8.795526], [5.128151, 1.776444, 10.591053], [8.205042, 3.552887, 7.0], [6.153781, 3.552887, 8.795526], [8.205042, 3.552887, 10.591053], [8.205042, 0.0, 7.0], [6.153782, 0.0, 8.795526], [8.205042, 0.0, 10.591053], [-1.02563, 1.776444, 7.0], [9.230672, 1.776444, 8.795526], [-1.02563, 1.776444, 10.591053], [6.937149, 5.63598, 14.020053], [7.410517, 7.549073, 15.626524], [6.937149, 5.63598, 17.478529], [7.883885, 2.356391, 14.020053], [8.357253, 4.269485, 15.626524], [7.883885, 2.356391, 17.478529], [2.676838, 9.735465, 14.020053], [9.303989, 0.989897, 15.626524], [2.676838, 9.735465, 17.478529], [3.623574, 6.455877, 14.020053], [4.096942, 8.36897, 15.626524], [3.623574, 6.455877, 17.478529], [4.57031, 3.176288, 14.020053], [5.043678, 5.089382, 15.626524], [4.57031, 3.176288, 17.478529], [-0.636736, 10.555362, 14.020053], [5.990414, 1.809794, 15.626524], [-0.636736, 10.555362, 17.478529], [0.31, 7.275774, 14.020053], [0.783367, 9.188867, 15.626524], [0.31, 7.275774, 17.478529], [1.256735, 3.996185, 14.020053], [1.730103, 5.909279, 15.626524], [1.256735, 3.996185, 17.478529], [2.203471, 0.716597, 14.020053], [2.676839, 2.629691, 15.626524], [2.203471, 0.716597, 17.478529], [-3.003575, 8.095671, 14.020053], [-2.530207, 10.008764, 15.626524], [-3.003575, 8.095671, 17.478529], [-2.056839, 4.816083, 14.020053], [-1.583472, 6.729176, 15.626524], [-2.056839, 4.816083, 17.478529], [11.19746, 1.536494, 14.020053], [-0.636736, 3.449588, 15.626524], [11.19746, 1.536494, 17.478529], [5.990413, 8.915568, 14.020053], [0.31, 0.17, 15.626524], [5.990413, 8.915568, 17.478529]]}, "relaxed": {"symbols": ["Te", "Mo", "Te", "Te", "Mo", "Te", "Te", "Mo", "Te", "Te", "Mo", "Te", "Te", "Mo", "Te", "Te", "Mo", "Te", "Te", "Mo", "Te", "Te", "Mo", "Te", "Te", "Mo", "Te", "Te", "Mo", "Te", "Te", "Mo", "Te", "Te", "Mo", "Te", "Se", "Mo", "Te", "Se", "Mo", "Te", "Se", "Mo", "Te", "Se", "Mo", "Te", "Se", "Mo", "Te", "Se", "Mo", "Te", "Se", "Mo", "Te", "Se", "Mo", "Te", "Se", "Mo", "Te", "Se", "Mo", "Te", "Se", "Mo", "Te", "Se", "Mo", "Te", "Se", "Mo", "Te"], "cell": [[12.307563, 0.0, 0.0], [-6.153782, 10.658661, 0.0], [0.0, 0.0, 24.731174]], "positions": [[-1.025762, 8.882128, 7.000487], [-3.076679, 8.880703, 8.791759], [-1.025748, 8.880657, 10.58953], [-1.025482, 5.329206, 7.00036], [-3.076383, 5.329839, 8.792537], [-1.021516, 5.332014, 10.586131], [2.051327, 7.105867, 7.000486], [0.000565, 7.10631, 8.791759], [2.050206, 7.1068, 10.588869], [5.128094, 8.882138, 7.000282], [3.075497, 8.882652, 8.791817], [5.122628, 8.881628, 10.583315], [2.051262, 3.55275, 7.00029], [0.001248, 3.553834, 8.791206], [2.055234, 3.550401, 10.583819], [5.128316, 5.329337, 7.000641], [3.077552, 5.329708, 8.792802], [5.127836, 5.328655, 10.589863], [-4.102698, 7.105784, 7.000495], [6.153295, 7.105118, 8.793044], [-4.103657, 7.105308, 10.588324], [2.051254, -1.9e-05, 7.000176], [-0.000454, -0.000746, 8.790969], [2.051138, -0.005037, 10.581892], [5.128004, 1.776644, 7.000509], [3.077698, 1.775477, 8.791981], [5.129262, 1.774393, 10.588465], [8.204946, 3.552794, 7.00047], [6.153656, 3.553054, 8.793554], [8.206079, 3.55659, 10.587071], [8.205169, 0.000156, 7.00034], [6.153027, -0.000153, 8.79201], [8.202333, 0.002896, 10.58581], [-1.025686, 1.776568, 7.0], [9.229703, 1.777528, 8.791654], [-1.025073, 1.778974, 10.57783], [6.937524, 5.635105, 14.260187], [7.41215, 7.548402, 15.87504], [6.937293, 5.63582, 17.730177], [7.882242, 2.353597, 14.263426], [8.356264, 4.268471, 15.87486], [7.883885, 2.356492, 17.730269], [2.679505, 9.731696, 14.265228], [9.303058, 0.98855, 15.876011], [2.676747, 9.735555, 17.73045], [3.624879, 6.455507, 14.261604], [4.09805, 8.36831, 15.875177], [3.623514, 6.45607, 17.73029], [4.569493, 3.179169, 14.261462], [5.043917, 5.089897, 15.874659], [4.569997, 3.176347, 17.730268], [-0.635563, 10.557026, 14.261009], [5.989516, 1.809769, 15.874478], [-0.636869, 10.555142, 17.729853], [0.308946, 7.275173, 14.260904], [0.783242, 9.188413, 15.873462], [0.309971, 7.275719, 17.730258], [1.253059, 3.998571, 14.267658], [1.729841, 5.910407, 15.87442], [1.256634, 3.996227, 17.730563], [2.205051, 0.721476, 14.270241], [2.676684, 2.631538, 15.875945], [2.203527, 0.716656, 17.731039], [-3.002577, 8.09745, 14.262002], [-2.529401, 10.009252, 15.874476], [-3.003307, 8.095782, 17.730139], [-2.061267, 4.814059, 14.264287], [-1.583612, 6.72907, 15.873638], [-2.05684, 4.815898, 17.730326], [11.196572, 1.534281, 14.273672], [-0.637965, 3.449864, 15.876151], [11.19762, 1.5364, 17.731174], [5.995192, 8.9145, 14.268036], [0.311047, 0.169973, 15.87698], [5.990563, 8.915773, 17.730639]]}}, "run_times": ["r²SCAN+rVV10 relaxation of a free sheet in VASP, on 9×9 k-points, 2 runs (3 atoms): 271 to 276 s each on 16 vCPUs (Intel Xeon).", "r²SCAN and HSE06 bands of a free sheet in VASP, on 18×18 k-points, 2 runs (3 atoms): 262 to 312 s each on 16 vCPUs (Intel Xeon).", "r²SCAN bands of a free sheet with spin–orbit coupling in VASP, on 36×36 k-points, 2 runs (3 atoms): 416 to 440 s each on 16 vCPUs (Intel Xeon).", "r²SCAN+rVV10 search for the stack's spacing in VASP, on 2×2 k-points (75 atoms): 1,775 s on 60 vCPUs (AMD EPYC).", "r²SCAN+rVV10 relaxation of the stack in VASP, on 2×2 k-points (75 atoms): 1,243 s on 60 vCPUs (Intel Xeon).", "r²SCAN+rVV10 energy and dipole of the stack in VASP, on 2×2 k-points (75 atoms): 685 s on 60 vCPUs (Intel Xeon).", "r²SCAN+rVV10 energy and dipole of the stack's lower sheet in VASP, on 2×2 k-points (36 atoms): 333 s on 60 vCPUs (Intel Xeon).", "r²SCAN+rVV10 energy and dipole of the stack's upper sheet in VASP, on 2×2 k-points (39 atoms): 372 s on 60 vCPUs (Intel Xeon)."]}